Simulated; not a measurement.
{"formula": "AgRhAsO6", "space_group": "P-31c", "property": "magnetic moments under pressure", "method": {"name": "r²SCAN, from cells of slightly less and more volume with the shape and atoms relaxed, at 0 K", "program": "dft", "known_error": "In our tests of r²SCAN on three strongly magnetic metals, the net moment's fall with pressure was within 12% of the measured one in two of them, but three times too small in YFe₂, and in 29 crystals whose d ln m/d ln V was 1 or more, another meta-GGA found no magnetic order in half, and typically differed by a factor of two in the rest."}, "notes": ["The remaining notes are on the crystal's structure and ground state.", "Without a U, r²SCAN can turn an insulating oxide or halide with moments into a metal.", "r²SCAN can give a metal moments that are too large, or that the real one lacks, and can choose the wrong order."], "caution": "Some of these results are doubtful; see the notes after them.", "values": {"log_moment_slope_with_log_volume": 2.87, "hydrostatic_bulk_modulus_GPa": 97.2}, "structure": {"cell": {"a": 5.011, "c": 9.255}, "sites": [["Ag", "2b", 0, 0, 0], ["Rh", "2c", "1/3", "2/3", 0.25], ["As", "2d", "2/3", "1/3", 0.25], ["O", "12i", 0.0151, 0.3782, 0.6382]], "relaxed_in": "r²SCAN", "starting_structure": "a calculated one from the Alexandria database"}, "ground_state": {"method": "r²SCAN", "program": "dft", "energy_above_hull_meV_per_atom": 103, "magnetic_order": "ferrimagnetic"}, "notes_on_the_results": {"notes": ["With 2% less and more volume (steps of 0.02 in ln V), and the shape and atoms relaxed, in the same magnetic order, the pressure changes by +2.09 and −1.80 GPa, which is a bulk modulus of 97.2 GPa. Each 1% of volume changes a by 0.12% and c by 0.76%.", "The integral of the spin density's size, which is 0.21 μB per atom, changes by −6.58% when squeezed and by +4.89% when stretched, so d ln m/d ln V is 2.87. The net moment changes by −0.006 and −0.001 μB per formula unit.", "Its elastic constants didn't settle whether the structure is mechanically stable, and these results are for it with its symmetry kept.", "The remaining notes are on the crystal's structure and ground state.", "In its magnetic order, a distortion shifts atoms by up to 0.02 Å, which is averaged out in the structure that is given.", "The ground state leaves out spin–orbit coupling, which is strong on Rh, and can change or remove the moments, and with them the order and any gap."]}, "run_times": {"this_property": ["r²SCAN relaxation in a fixed cell, 5 runs (18 atoms, 600 k-points, spin-polarised): from 34 s (2 steps) to 84 s (4 steps) on 16 vCPUs (AMD EPYC), summing to 5.0 min."]}}